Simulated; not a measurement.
{"formula": "BaTiO3", "space_group": "R3m", "property": "a dopant's or impurity's charge states, levels and formation energy", "of": {"defect": "interstitial Au"}, "series": ["Guests between the atoms in BaTiO3 (R3m)", "Au between the atoms in different crystals"], "results": {"r²SCAN": {"method": {"name": "r²SCAN supercell at one k-point, searched from several starting structures in PBEsol, corrected for its size, and set against HSE06's band edges, with the energies of the states that are stable or nearly so from a larger supercell of 130 atoms", "program": "VASP 6.6.1 for the supercells and the alignment of the band edges, and our DFT code for the host's permittivities, gap in HSE06 and competing phases, with our own scripts for the search, the relaxations and the size correction", "known_error": "As it's run here, against 10 measured levels of interstitials (all in Si or Ge), this method was 0.08 eV off on average, or 7% of the gap (18% at worst), where guessing mid-gap is 27% off. Any that it didn't find in the gap (2) count as at its edge. That passed our mark. As it's run here, against 33 measured levels of 4d and 5d metals on a site (21 in Si or Ge), this method was 0.18 eV off on average, or 14% of the gap (35% at worst), and mostly too high, where guessing mid-gap is 26% off. Any that it didn't find in the gap (5) count as at its edge. That passed our mark. The tests of the method as it's run here weren't blind: the calculation, and our rules for which values count, were refined after results on those cases had been seen, though nothing was fitted to them. Formation energies were checked only for 8 interstitial 3d metals in Si, and were 0.43 eV (16%) from measured ones on average, and mostly too low.", "formation_energies": "They are VASP's, all lowered by 0.59 eV, which is our DFT code's difference from it on single points at a charge of +3, each with its own elements. That is because VASP's PAW files here are lighter. The codes' difference can change with the guest's valence and bonds, so at another charge most of that shift may not apply."}, "values": {"host_band_gap_in_HSE06_eV": 3.96, "stable_charges": [3, 1], "further_charges_may_be_stable": true, "transition_levels": [{"charges": "+3/+1", "above_valence_band_eV": 2.27, "below_conduction_band_eV": 1.69}], "formation_energy_with_fermi_level_at_valence_band_top_eV": {"+4": -0.11, "+3": -0.26, "+2": 2.24, "+1": 4.28}, "formation_energy_with_fermi_level_in_mid_gap_eV": 5.67, "growth_for_these_energies": {"favours_the_defect": "most", "chemical_potentials_from_elements_at_0_K_eV": {"Au": 0.0}, "in_equilibrium_with": ["elemental Au"]}}, "bader_charges": {"method": "Bader's partition of r²SCAN's density in our DFT code, on VASP's structures and spins, in units of e. They are usually much smaller than formal charges.", "by_the_cell's_charge": {"+3": {"guest": 1.05, "nearest_neighbours": [{"element": "O", "count": 4, "mean_charge": -1.14, "in_the_perfect_crystal": -1.29}]}, "+1": {"guest": 0.39, "nearest_neighbours": [{"element": "O", "count": 2, "mean_charge": -1.13, "in_the_perfect_crystal": -1.29}]}}}, "second_code": {"method": "Our DFT code repeated the stable states in r²SCAN as single points on VASP's structures and spins, with its own PAW files and its own energies of the elements. It then searched each for a lower electronic state, with the spin free and the atoms held. The structures, the band edges, any change in a larger supercell and any hydrogen-like estimate are taken from the first calculation, so those aren't checked.", "levels_above_valence_band": {"(+3/+1)": {"VASP_eV": 2.27, "dft_eV": 2.31, "difference_as_percent_of_the_gap": 0.9}}, "formation_energy_from_the_elements_in_mid_gap": {"dft_eV": 5.67, "difference_as_percent": -9.5}, "search_by_charge": {"+3": "It found no state more than 0.05 eV lower.", "+1": "It found no state more than 0.05 eV lower."}}, "g0w0": {"method": "Our DFT code ran G₀W₀ from r²SCAN, without spin–orbit coupling, on the host's own cell, with a k-mesh of 4×4×4, and on the defect's closed shells, with the supercell's 60 sites and one k-point. A closed shell's quasiparticle gives the level with the atoms held, and our own code corrects that for the cell's size, taking its charge as a point. VASP's energy of the relaxation that follows is added where an electron leaves, and subtracted where one arrives. A level that takes several electrons at once is the mean of its steps. These levels weren't converged in the cell's size or checked against measurements, and a d or f level can depend strongly on the functional from which G₀W₀ starts.", "host's_gap_eV": 4.08, "levels": {"(+3/+1)": {"r²SCAN's_level_as_percent_of_HSE06's_gap": 57, "no_value_in_G₀W₀": "Some of the charge went to a band."}}}}, "HSE06": {"method": {"name": "HSE06 supercell at one k-point, with the atoms relaxed from where r²SCAN left them after a search in PBEsol, and also from where the other hybrid did, and corrected for its size, with r²SCAN's changes of energy in a larger supercell of 130 atoms", "program": "Our DFT code, after the semilocal runs in VASP 6.6.1, with our own scripts for the search, the relaxations and the size correction", "known_error": "As it's run here, against 9 measured levels of interstitials (all in Si or Ge), this method was 0.13 eV off on average, or 12% of the gap (28% at worst), where guessing mid-gap is 26% off. Any that it didn't find in the gap (2) count as at its edge. That missed our pass mark, since it lacked over a fifth of the levels. It gave no value for 1 more. As it's run here, against 33 measured levels of 4d and 5d metals on a site (21 in Si or Ge), this method was 0.12 eV off on average, or 10% of the gap (32% at worst), and mostly too high, where guessing mid-gap is 26% off. Any that it didn't find in the gap (6) count as at its edge. That passed our mark. The tests of the method as it's run here weren't blind: the calculation, and our rules for which values count, were refined after results on those cases had been seen, though nothing was fitted to them."}, "values": {"host_band_gap_eV": 4.16, "stable_charges": null, "transition_levels": [{"charges": "+3/+1", "above_valence_band_eV": 2.34, "below_conduction_band_eV": 1.81}, {"charges": "+1/0", "above_valence_band_eV": null, "below_conduction_band_eV": null}]}}, "DD-RSH-CAM": {"method": {"name": "DD-RSH-CAM supercell at one k-point, with the atoms relaxed from where r²SCAN left them after a search in PBEsol, and also from where the other hybrid did, and corrected for its size, with r²SCAN's changes of energy in a larger supercell of 130 atoms", "program": "Our DFT code, after the semilocal runs in VASP 6.6.1, with our own scripts for the search, the relaxations and the size correction", "known_error": "As it's run here, against 9 measured levels of interstitials (all in Si or Ge), this method was 0.23 eV off on average, or 20% of the gap (54% at worst), and mostly too high, where guessing mid-gap is 26% off. Any that it didn't find in the gap (2) count as at its edge. That missed our pass mark, since it lacked over a fifth of the levels. It gave no value for 1 more. As it's run here, against 31 measured levels of 4d and 5d metals on a site (21 in Si or Ge), this method was 0.17 eV off on average, or 13% of the gap (32% at worst), and mostly too high, where guessing mid-gap is 25% off. Any that it didn't find in the gap (6) count as at its edge. That passed our mark. It gave no value for 2 more. The tests of the method as it's run here weren't blind: the calculation, and our rules for which values count, were refined after results on those cases had been seen, though nothing was fitted to them."}, "values": {"host_band_gap_eV": 5.19, "stable_charges": null, "transition_levels": [{"charges": "+3/+1", "above_valence_band_eV": 2.77, "below_conduction_band_eV": 2.42}, {"charges": "+1/0", "above_valence_band_eV": null, "below_conduction_band_eV": null}]}}}, "formation_energy_from_the_elements_in_mid_gap": {"about": "The guest comes from its element at 0 K, and any atom that it replaces returns to its own, so no compound limits their chemical potentials. The Fermi level is in the middle of HSE06's gap, and each method has its own lowest charge there. The elements have r²SCAN's structures and magnetic orders in each method, but for weak moments and moves worth under 0.05 eV, and any change that r²SCAN found in a larger supercell is added in each. Unless it's noted otherwise, the r²SCAN and rev-vdW-DF2 values are VASP's, shifted by our DFT code's difference from it on single points in r²SCAN. The HSE06 value comes from the same code and supercells as its levels, with no dispersion forces. The rev-vdW-DF2 value comes from single points in VASP on r²SCAN's structures and spins, at each charge within 0.5 eV of the lowest in r²SCAN. HSE06's and rev-vdW-DF2's formation energies haven't been checked against measurements. The shift of VASP's values is 0.59 eV downwards.", "r²SCAN": {"program": "VASP, shifted towards our DFT code", "charge": 3, "energy_eV": 5.67}, "HSE06": {"no_value": "It isn't settled in this method."}, "rev-vdW-DF2": {"program": "VASP, shifted towards our DFT code", "charge": 3, "energy_eV": 5.76}, "agreement": {"on_the_sign": "they agree", "spread_eV": 0.09, "spread_as_percent_of_the_mean_size": 2}}, "explaining_quantities": {"about": "These are for the first supercell, and the charges that came out stable, except those whose energy is only an estimate. Each functional relaxes from the last one's structure, and stops once it's predicted to gain under 8 meV more (16 in r²SCAN, after its first step), so distances may be a few hundredths of an Å off its own minimum, or still the last one's. One k-point can split bonds that should be equal, by as much as 6% for a soft centre in a narrow gap, and so a splitting of that size doesn't show a real distortion. A guest's move off its site may be false too. Orbitals are Kohn–Sham ones at the supercell's one k-point, which misses the band edges, and count from that functional's own valence-band top with no correction for the cell's charge, so they aren't transition levels. The nearest atoms needn't all be bonded.", "host_band_edges_on_r²SCAN's_structure_with_the_mean_potentials_aligned": {"r²SCAN": {"valence_band_top_eV": 0.0, "conduction_band_bottom_eV": 2.83}, "HSE06": {"valence_band_top_eV": -0.73, "conduction_band_bottom_eV": 3.23}}, "host_static_permittivity_in_r²SCAN_principal_values": [23.8, 46.5, 46.5], "r²SCAN": {"moments_and_shares": "within VASP's atomic spheres", "by_charge": {"+3": {"nearest_atoms_Å": {"O": [1.99, 1.99, 2.0, 2.0]}, "largest_move_of_a_host_atom_Å": 0.68, "the_cell's_moment_μB": 0, "highest_filled_orbital": {"eV": -0.09, "percent_on_the_guest": 2}, "lowest_empty_orbital": {"eV": 2.62, "percent_on_the_guest": 44}}, "+1": {"nearest_atoms_Å": {"O": [1.94, 2.0], "Ti": [2.39], "Ba": [2.71]}, "largest_move_of_a_host_atom_Å": 0.71, "the_cell's_moment_μB": 0, "highest_filled_orbital": {"eV": 0.06, "percent_on_the_guest": 21}, "lowest_empty_orbital": {"eV": 2.81, "percent_on_the_guest": 1}}}}, "HSE06": {"moments_and_shares": "Hirshfeld's and Voronoi's, in our DFT code", "by_charge": {"+4": {"is_settled": false, "nearest_atoms_Å": {"O": [1.98, 1.98, 1.98, 1.98]}, "largest_move_of_a_host_atom_Å": 0.7, "the_cell's_moment_μB": 1, "moment_on_the_guest_μB": 0.0, "highest_filled_orbital": {"eV": -0.06, "percent_on_the_guest": 2}, "lowest_empty_orbital": {"eV": 1.91, "percent_on_the_guest": 0}}, "+3": {"is_settled": false, "nearest_atoms_Å": {"O": [1.97, 1.97, 1.98, 1.98]}, "largest_move_of_a_host_atom_Å": 0.72, "the_cell's_moment_μB": 0, "highest_filled_orbital": {"eV": -0.07, "percent_on_the_guest": 1}, "lowest_empty_orbital": {"eV": 4.12, "percent_on_the_guest": 1}}, "+1": {"is_settled": false, "nearest_atoms_Å": {"O": [1.94, 1.97], "Ti": [2.39], "Ba": [2.72]}, "largest_move_of_a_host_atom_Å": 0.62, "the_cell's_moment_μB": 0, "highest_filled_orbital": {"eV": 0.16, "percent_on_the_guest": 23}, "lowest_empty_orbital": {"eV": 4.17, "percent_on_the_guest": 2}}}}, "DD-RSH-CAM": {"moments_and_shares": "Hirshfeld's and Voronoi's, in our DFT code", "by_charge": {"+4": {"is_settled": false, "nearest_atoms_Å": {"O": [1.97, 1.97, 1.97, 1.98]}, "largest_move_of_a_host_atom_Å": 0.72, "the_cell's_moment_μB": 1, "moment_on_the_guest_μB": 0.0, "highest_filled_orbital": {"eV": -0.08, "percent_on_the_guest": 1}, "lowest_empty_orbital": {"eV": 3.44, "percent_on_the_guest": 0}}, "+3": {"is_settled": false, "nearest_atoms_Å": {"O": [1.96, 1.97, 1.98, 1.98]}, "largest_move_of_a_host_atom_Å": 0.72, "the_cell's_moment_μB": 0, "highest_filled_orbital": {"eV": -0.08, "percent_on_the_guest": 1}, "lowest_empty_orbital": {"eV": 5.14, "percent_on_the_guest": 29}}, "+1": {"is_settled": false, "nearest_atoms_Å": {"O": [1.94, 1.97], "Ti": [2.39], "Ba": [2.73]}, "largest_move_of_a_host_atom_Å": 0.56, "the_cell's_moment_μB": 0, "highest_filled_orbital": {"eV": 0.23, "percent_on_the_guest": 25}, "lowest_empty_orbital": {"eV": 5.21, "percent_on_the_guest": 2}}}}}, "structure": {"host": {"relaxed_in": "r²SCAN", "relaxed_by": "our DFT code", "cell": {"a": 5.68, "c": 6.994}, "sites": [["Ba", "3a", 0, 0, 0], ["Ti", "3a", 0, 0, 0.4865], ["O", "9b", 0.1634, 0.8366, 0.3496]], "starting_structure": "a measured one from the Crystallography Open Database"}, "defect_in_r²SCAN": {"supercell_vectors_Å": [[-5.68, 6.558, -4.663], [2.84, 8.198, 4.663], [5.68, 6.558, -4.663]], "the_16_nearest_atoms_from_the_guest_by_charge_Å": {"+3": [["O", -0.01, -1.63, 1.15], ["O", 1.39, 0.82, 1.17], ["O", -0.02, 1.64, -1.13], ["O", -1.43, -0.8, -1.14], ["Ba", -1.89, 1.11, 1.49], ["Ba", 1.91, -1.08, -1.53], ["Ti", -1.39, -2.65, -0.09], ["Ti", -1.39, 0.82, -2.52], ["Ti", 1.59, -0.91, 2.38], ["Ti", 1.6, 2.55, -0.07], ["O", 0.0, 0.01, -3.41], ["O", 2.81, -1.62, 1.17], ["O", 2.81, 1.67, -1.14], ["O", -0.01, -3.27, -1.16], ["O", -0.05, 0.03, 3.5], ["O", -2.91, -1.58, 1.23]], "+1": [["O", 0.72, 1.76, -0.39], ["O", -1.18, -1.58, -0.32], ["Ti", -1.26, 0.38, -1.99], ["Ba", -1.15, 0.34, 2.42], ["O", 1.81, 0.3, 2.02], ["Ba", 2.21, -1.61, -0.37], ["O", 0.25, -0.47, -2.72], ["O", -2.49, 1.14, -0.48], ["Ti", 2.04, 1.86, 0.93], ["O", 0.39, -2.16, 2.01], ["Ti", -0.91, -3.04, 0.86], ["O", 3.32, 1.09, -0.23], ["O", 0.4, 2.78, 2.11], ["O", -1.09, 1.97, -2.78], ["Ba", -1.02, 3.58, -0.31], ["Ba", 1.91, 1.9, -2.65]]}}}, "notes": {"on all the methods": ["Charges from +4 to +1 were calculated, in a supercell of 60 atoms whose images lie 9.8 Å apart. There, at one mean-value k-point, away from Γ, VASP relaxed 121 defect structures with PBEsol, and then, with r²SCAN, the best at each charge that the defect held. A relaxation stops, often at its first step in the second functional, once it is predicted to gain under 4 meV more in the first or 8 meV in the second (16 after its first step), and that gain is counted. One that runs out of steps may have up to 50 meV left. The size correction (after Kumagai and Oba) uses a static permittivity of 24 to 47 by axis. Of the structures in PBEsol, 96 began from random places, at charges of +4, +3, +2 and +1, and twelve of these came to no usable end. An earlier best structure at each such charge was also relaxed further in PBEsol, towards a tolerance of 0.2 meV. Where PBEsol left other forms near the best there, the lowest few were relaxed in r²SCAN too. Last, two in PBEsol began from the best structure of a nearby charge. That stage, with its finds carried to nearby charges, lowered the first supercell's own state by 0.15 eV at +3.", "Only its likeliest places and some random ones were calculated, so a lower one may have been missed.", "A guest that takes a host atom's site, and leaves that atom between the others, can count as this defect too, but the search often misses such forms. The values aren't compared with those of the two as separate defects, which may cost less.", "Only the nearest neighbours are listed, so longer bonds may be left out.", "Every value leaves out spin–orbit coupling, which in r²SCAN hardly changes the host's gap. It is strong in the 5d shell of Au, so any level or spin that involves that shell is less sure.", "The host was relaxed with its symmetry kept. On a coarser k-mesh that both codes took, VASP's gap with the supercell's PAW files differs from our DFT code's in HSE06 by −0.079 eV (−2.0%), and in DD-RSH-CAM by −0.089 eV (−1.8%). The conduction-band bottom is set by our DFT code's gap, so depths below it from VASP's cells would change by as much against VASP's own.", "DD-RSH-CAM's share of exact exchange comes from the electronic permittivity in r²SCAN, and wasn't made self-consistent. Fitted to the screening in the random-phase approximation on r²SCAN's bands, its inverse range is 1.46 Å⁻¹.", "The search can still miss a lower structure. In 91 settled defects of a random sample, twelve further random starting structures at each charge that they held lowered the least energy at some Fermi level by over 0.1 eV in 11, in r²SCAN's first supercell. The median of those falls was 0.4 eV (17% of the gap), and the largest 1.9 eV. Counting unstable charges too, 27 of 424 states fell by over 0.1 eV. This record's search had one more round than was tested there, and how often that still misses a structure wasn't measured.", "At a charge of +3, the search's last stage replaced its earlier state, for a gain of under 0.5 eV. That earlier state could still be the lower in a larger supercell or a hybrid.", "To scale any error here, 0.1 eV is 2.5% of this crystal's gap in HSE06. The tests and other runs of ours that the methods' notes cite mostly used earlier builds of the programs."], "on r²SCAN": ["Aligned by the mean electrostatic potential, HSE06's valence-band top lies 0.73 eV below r²SCAN's, and its conduction-band bottom 0.41 eV above r²SCAN's, whose gap is 2.83 eV with the supercell's settings. Unless it is said below, a deep level stays put while those edges move, so its depth changes by that edge's shift.", "With r²SCAN, VASP also relaxed the states that are stable or nearly so in a larger supercell, of 130 atoms whose images lie 12.7 Å apart, and corrected them likewise. That changed their energies by +0.08 eV at +4, +0.16 eV at +3, +0.03 eV at +2 and −0.09 eV at +1. The results include those changes, while the structures and the relaxation that follows a capture are the first cell's. Any other charge takes the change of the nearest one that was repeated. Counting from the valence-band top, the first cell alone gave (+3/+1) at 2.39 eV; (+1/0) not settled. A still larger cell might move (+3/+1) and the formation energy by up to as much again, either way.", "The level (+3/+1) takes more than one electron at once (negative U), and there the charge +2 lies 0.23 eV higher. It isn't known whether the defect can turn negative.", "At a charge of +3, it has 4 O at 1.99 Å. At a charge of +1, it has 2 O at 1.94 to 2.00 Å, and one O atom has moved 0.7 Å away from it.", "At a charge of +1 the defect can capture a hole from the valence-band top, which frees 2.04 eV. Its luminescence isn't settled, since in one parabola the forces would account for under half of the relaxation within the cell (as where a bond forms or breaks, or more rarely where one k-point sets the two states' unlike orientations apart in energy). The atoms then move, by 17.6 amu^½ Å in mass-weighted distance. Any error in HSE06's gap passes into these energies. This capture is at the level (+2/+1), 2.04 eV above the valence-band top and 1.92 eV below the conduction-band bottom. That isn't among the levels above, since the state at a charge of +2 misses being stable by 0.23 eV where it comes nearest. In that state, with one unpaired electron and 39% of the atoms' spin on one Au, it has 4 O at 2.12 Å.", "Where Au has a partly filled d or f shell, its levels are less sure, since r²SCAN misplaces such a shell.", "These further numbers aren't settled. With a calculated band mass of 1.6 free-electron masses, a hydrogen-like model would bind the electron at a charge of 0 by roughly 0.016 eV.", "No charge more negative than +1 was calculated. The defect may rearrange again to take more carriers, so which of those are stable isn't known.", "These numbers aren't settled, and are only for information. With the Fermi level at the valence-band top, the formation energy came out at 8.22 eV or less at a charge of 0. A bound isn't a run's energy, but that of the next charge with a weakly bound carrier added.", "With the Fermi level less than 0.09 eV above the valence-band top its energy is below zero, so it would form until it had pushed the Fermi level back.", "At a charge of +4, where it isn't stable, the last carriers may be the band's own, which only so small a cell holds near the defect. In such a compound of Ti, HSE06's gap may be too wide as well as too narrow, and the levels' depths err with it. The edges' error also passes into the formation energies of charged states, and of those with a shallow or localised carrier.", "The chemical potentials rest on energies at 0 K in r²SCAN, by our DFT code, of the elements, the host and any competing phases, each relaxed within its symmetry and searched for lower magnetic states in small cells. Those phases were picked from lists of known and predicted crystals by earlier calculations and learned potentials' estimates, so one may have been missed. Unmeasured cells that seem to be only the host with a little of the guest weren't counted."], "on HSE06": ["Our DFT code then relaxed the perfect cell and five of the defect's structures in HSE06, on the same lattice. The perfect cell's atoms moved by up to 0.04 Å, which gained 0.23 eV, and the defect's structures were given the same moves beforehand. The valence-band top and the gap of 4.16 eV are HSE06's by our DFT code for the crystal's own cell, whose atoms were relaxed likewise, but on a k-mesh and with its symmetry kept. That widened the gap by 0.20 eV.", "The study in r²SCAN has these doubts. No charge more negative than +1 was calculated. The defect may rearrange again to take more carriers, so which of those are stable isn't known. The hybrid started only from its structures and what those became in the other hybrid, so a level beside a charge of 0 isn't settled here either.", "At a charge of +4 the last holes include some on the host's atoms, up to 3.5 Å from the guest. Their level of 0.37 eV is hardly deeper, if at all, than that of a hole in the perfect crystal, which we estimate at 0.35 eV. So that charge isn't counted. Whether a charge more positive than +3 is stable isn't known.", "At each structure's end our DFT code searched for a lower electronic state, with the net spin free. The atoms were held in that search, so it can miss a state that is lower only once they have moved. For the states that count it found none more than 0.03 eV lower.", "At a charge of +4 the defect was also relaxed from the structure and spin that it has in DD-RSH-CAM, which gave no clearly lower state that it holds tightly.", "With r²SCAN, VASP also relaxed the states that are stable or nearly so in a larger supercell, of 130 atoms whose images lie 12.7 Å apart, and corrected them likewise. That changed their energies by +0.08 eV at +4, +0.16 eV at +3, +0.03 eV at +2 and −0.09 eV at +1. HSE06 wasn't run in that cell, and its energies at those charges are given the same changes. A still larger cell might move a level by up to as much again, either way. Any other charge takes the change of the nearest one that was repeated.", "As the Fermi level rises through the gap, the defect's charge seems to go from +4 to +3, then +1, then 0. (+4/+3) isn't settled, and came out 0.37 eV above the valence-band top and 3.79 eV below the conduction-band bottom. (+3/+1) lies 2.34 eV above the valence-band top and 1.81 eV below the conduction-band bottom. It takes more than one electron at once (negative U), and there the charge +2 lies 0.32 eV higher. (+1/0) isn't settled: at a charge of 0, its electron might trap itself in so polar a crystal, and no distortion that would trap it was calculated. It isn't known whether the defect can turn negative.", "Counting from the valence-band top, the study from r²SCAN's energies, in HSE06's gap of 3.96 eV on r²SCAN's structure, has (+3/+1) at 2.27 eV; (+1/0) not settled. Not all of that study's levels are settled.", "At a charge of +3, it has 4 O at 1.98 Å, and 2 Ba atoms have moved 0.6 to 0.7 Å away from it. At a charge of +4, with one unpaired electron and 75% of the atoms' spin on one O, it has 4 O at 1.98 Å, and 2 Ba atoms have moved 0.6 to 0.7 Å away from it. At a charge of +1, it has 2 O at 1.94 to 1.97 Å.", "The defect's own relaxation in HSE06 gained 0.60 eV at +4, 0.10 eV at +3, 0.08 eV at +2 and 0.31 eV at +1.", "The following capture's numbers are only for information, and aren't settled, since one of its two states isn't counted as stable. At a charge of +2 the defect can capture an electron from the conduction-band bottom, which frees 2.13 eV. Its luminescence isn't settled, since in one parabola the forces would account for under half of the relaxation within the cell (as where a bond forms or breaks, or more rarely where one k-point sets the two states' unlike orientations apart in energy), so these numbers are only for information. The atoms then move, by 18.7 amu^½ Å in mass-weighted distance, and give 1.88 eV to phonons, so the emission peaks at 0.25 eV. Of that relaxation, 0.15 eV is the correction for the cell's size, mostly for the ions' polarisation beyond it. The motion and its forces are only those within the cell. Any error in HSE06's gap passes into these energies. So this capture's relaxation probably includes a step from one well to another, which one pair of parabolas doesn't describe, and no phonon energy, Huang–Rhys factor, barrier or width is given. The two charges' structures weren't found in matching places and orientations, and copies that are alike in the crystal can differ in energy in this supercell at its one k-point. So the final state was relaxed again from its copy nearest the initial structure, and ended 0.09 eV higher. The relaxation above is to the state as first found, and is unsure by at least that difference, which is 5% of it. This capture is at the level (+2/+1), 2.03 eV above the valence-band top and 2.13 eV below the conduction-band bottom. That isn't among the levels above, since the state at a charge of +2 misses being stable by 0.32 eV where it comes nearest. In that state, with one unpaired electron and 39% of the atoms' spin on one Au, it has 4 O at 2.11 Å.", "Where Au has a partly filled d or f shell, its levels are less sure, since its starting structures and spins come from semilocal functionals, and a hybrid too can misplace such a shell.", "In such a compound of Ti, HSE06's gap may be too wide as well as too narrow, and the levels' depths err with it.", "The search can miss holes that are trapped on separate anions, and the hybrid was given a further start for them only where its notes say so, on one choice of atoms. So a state with several holes may lie lower than any here, by some tenths of an eV or more, which would move or add levels on the valence band's side."], "on DD-RSH-CAM": ["Our DFT code then relaxed the perfect cell and five of the defect's structures in DD-RSH-CAM, on the same lattice. The perfect cell's atoms moved by up to 0.04 Å, which gained 0.33 eV, and the defect's structures were given the same moves beforehand. The valence-band top and the gap of 5.19 eV are DD-RSH-CAM's by our DFT code for the crystal's own cell, whose atoms were relaxed likewise, but on a k-mesh and with its symmetry kept. That widened the gap by 0.26 eV. DD-RSH-CAM's share of exact exchange falls from 100% at short range to 19% at long range, which is the inverse of the crystal's electronic permittivity, and is half way between at 0.3 Å. Where a band edge is made of d levels whose shell isn't full, DD-RSH-CAM's gap can be far too wide: by 1 to 3 eV in the monoxides from MnO to NiO (Liu et al., 2020, J. Phys.: Condens. Matter 32, 015502). In our tests it is 0.7 eV too wide in TiO₂, whose shell is empty, and in LiCoO₂, whose cobalt has no moment, it is 6.5 eV where HSE06 gives 4.2.", "The study in r²SCAN has these doubts. No charge more negative than +1 was calculated. The defect may rearrange again to take more carriers, so which of those are stable isn't known. The hybrid started only from its structures and what those became in the other hybrid, so a level beside a charge of 0 isn't settled here either.", "At a charge of +4 the last holes include some on the host's atoms, up to 3.5 Å from the guest. Their level of 1.19 eV is hardly deeper, if at all, than that of a hole in the perfect crystal, which we estimate at 1.10 eV. So that charge isn't counted. Whether a charge more positive than +3 is stable isn't known.", "At each structure's end our DFT code searched for a lower electronic state, with the net spin free. The atoms were held in that search, so it can miss a state that is lower only once they have moved. For the states that count it found none more than 0.03 eV lower.", "At a charge of +4 the defect was also relaxed from the structure and spin that it has in HSE06, which gave the state that counts, whose gain on relaxing is from there.", "With r²SCAN, VASP also relaxed the states that are stable or nearly so in a larger supercell, of 130 atoms whose images lie 12.7 Å apart, and corrected them likewise. That changed their energies by +0.08 eV at +4, +0.16 eV at +3, +0.03 eV at +2 and −0.09 eV at +1. DD-RSH-CAM wasn't run in that cell, and its energies at those charges are given the same changes. A still larger cell might move a level by up to as much again, either way. Any other charge takes the change of the nearest one that was repeated.", "As the Fermi level rises through the gap, the defect's charge seems to go from +4 to +3, then +1, then 0. (+4/+3) isn't settled, and came out 1.19 eV above the valence-band top and 4.01 eV below the conduction-band bottom. (+3/+1) lies 2.77 eV above the valence-band top and 2.42 eV below the conduction-band bottom. It takes more than one electron at once (negative U), and there the charge +2 lies 0.33 eV higher. (+1/0) isn't settled: at a charge of 0, its electron might trap itself in so polar a crystal, and no distortion that would trap it was calculated. It isn't known whether the defect can turn negative.", "Counting from the valence-band top, the study from r²SCAN's energies, in HSE06's gap of 4.0 eV, has (+3/+1) at 2.27 eV; (+1/0) not settled. That puts (+3/+1) 1.69 eV below HSE06's conduction-band bottom. Not all of that study's levels are settled.", "At a charge of +3, it has 4 O at 1.97 Å, and 2 Ba atoms have moved 0.6 to 0.7 Å away from it. At a charge of +4, with one unpaired electron and 80% of the atoms' spin on one O, it has 4 O at 1.97 Å, and 2 Ba atoms have moved 0.6 to 0.7 Å away from it. At a charge of +1, it has 2 O at 1.94 to 1.97 Å.", "The defect's own relaxation in DD-RSH-CAM gained 0.03 eV at +4, 0.16 eV at +3, 0.15 eV at +2 and 0.46 eV at +1.", "The following capture's numbers are only for information, and aren't settled, since one of its two states isn't counted as stable. At a charge of +2 the defect can capture an electron from the conduction-band bottom, which frees 2.76 eV. Its luminescence isn't settled, since in one parabola the forces would account for under half of the relaxation within the cell (as where a bond forms or breaks, or more rarely where one k-point sets the two states' unlike orientations apart in energy), so these numbers are only for information. The atoms then move, by 19.2 amu^½ Å in mass-weighted distance, and give 2.06 eV to phonons, so the emission peaks at 0.70 eV. Of that relaxation, 0.19 eV is the correction for the cell's size, mostly for the ions' polarisation beyond it. The motion and its forces are only those within the cell. Any error in DD-RSH-CAM's gap passes into these energies. So this capture's relaxation probably includes a step from one well to another, which one pair of parabolas doesn't describe, and no phonon energy, Huang–Rhys factor, barrier or width is given. The two charges' structures weren't found in matching places and orientations, and copies that are alike in the crystal can differ in energy in this supercell at its one k-point. So the final state was relaxed again from its copy nearest the initial structure, and ended 0.12 eV higher. The relaxation above is to the state as first found, and is unsure by at least that difference, which is 6% of it. This capture is at the level (+2/+1), 2.44 eV above the valence-band top and 2.76 eV below the conduction-band bottom. That isn't among the levels above, since the state at a charge of +2 misses being stable by 0.33 eV where it comes nearest. In that state, with one unpaired electron and 36% of the atoms' spin on one Au, it has 4 O at 2.09 to 2.12 Å.", "Where Au has a partly filled d or f shell, its levels are less sure, since its starting structures and spins come from semilocal functionals, and a hybrid too can misplace such a shell.", "The search can miss holes that are trapped on separate anions, and the hybrid was given a further start for them only where its notes say so, on one choice of atoms. So a state with several holes may lie lower than any here, by some tenths of an eV or more, which would move or add levels on the valence band's side.", "No charge more positive than +4 was calculated, though it may reach one, so a level may be missing, and the formation energy too high."]}, "run_times": ["HSE06 single point, with a search for lower states, in our DFT code, 2 runs (60 to 61 atoms): 143 to 247 s each on 8 vCPUs (AMD EPYC, Intel Xeon).", "HSE06 relaxation, with a search for lower states, in our DFT code, 8 runs (60 to 61 atoms): 240 to 2,352 s each on 8 vCPUs (AMD EPYC, Intel Xeon).", "HSE06 band edges of the host in our DFT code (5 atoms): 7 s on 16 vCPUs (AMD EPYC).", "HSE06 relaxation of the host's own cell in our DFT code (5 atoms): 13 s on 8 vCPUs (AMD EPYC).", "HSE06 band edges of the host in our DFT code (5 atoms): 16 s on 8 vCPUs (Intel Xeon).", "DD-RSH-CAM single point, with a search for lower states, in our DFT code, 2 runs (60 to 61 atoms): 242 to 341 s each on 8 vCPUs (AMD EPYC, Intel Xeon).", "DD-RSH-CAM relaxation, with a search for lower states, in our DFT code, 9 runs (60 to 61 atoms): 403 to 4,319 s each on 8 vCPUs (AMD EPYC, Intel Xeon).", "DD-RSH-CAM band edges of the host in our DFT code (5 atoms): 13 s on 16 vCPUs (AMD EPYC).", "DD-RSH-CAM relaxation of the host's own cell in our DFT code (5 atoms): 23 s on 8 vCPUs (AMD EPYC).", "DD-RSH-CAM band edges of the host in our DFT code (5 atoms): 83 s on 8 vCPUs (Intel Xeon).", "HSE06 single point of a reference in our DFT code (1 atoms): 15 s on 8 vCPUs (AMD EPYC).", "r²SCAN single point, with a search for lower states, in our DFT code, 3 runs (60 to 61 atoms): 25 to 76 s each on 8 vCPUs (AMD EPYC, Intel Xeon).", "r²SCAN single point of a reference in our DFT code (1 atoms): 7 s on 8 vCPUs (Intel Xeon).", "G₀W₀ of the host in our DFT code (5 atoms): 6 s on 16 vCPUs (AMD EPYC).", "G₀W₀ of a doped supercell in our DFT code, 2 runs (61 atoms): 135 to 139 s each on 16 vCPUs (Intel Xeon)."]}